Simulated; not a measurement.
{"formula": "CaSn2", "space_group": "Cmmm", "property": "orbital make-up of the electronic states", "method": {"name": "r²SCAN, with Löwdin's projections of the states", "program": "our DFT code", "known_error": "In our tests on 61 crystals, our DFT code and VASP agreed within 0.05 eV on a centre and 1 point on a share nine times in ten, but another choice of orbitals often changes a share by 10 to 60% of itself, and typically moves a centre by 0.1 eV, or by 0.3 for an early metal's d and 0.7 for a metal's p."}, "notes": ["Our DFT code projects the states on free atoms' orbitals, made orthogonal by Löwdin's method, and our own script averages over energy, so counts and shares are approximate.", "A shell's centre is the mean energy of the middle 80% of its filled states, over all its element's atoms, and its marks are the means around their 10% and 90% points. Its count includes its share of the bonds, so a formally empty shell has one too.", "Energies are from the Fermi level, and states are counted down to −17 eV. A shell may have gaps between its marks, so its centre is a mean and needn't be a level. Weight in a distant band can pull a mark far out, and the centre too.", "Densities of states are of both spins, and are converged to about 5%, except beside narrow peaks and in dips. Those at the Fermi level are averaged over about 0.1 eV, so beside a steep edge they take in its tail.", "The rest of the states lies in shells that aren't named, such as most elements' outer s, or in no orbital, as between the atoms. Most metals' empty p shells aren't projected on, so their neighbours' counts and shares take in part of that weight.", "The empty d shell of Ca is projected on for the shares, and not for the counts.", "The d shell of Ca is wide enough to take in part of the neighbours' states, so its weight at the Fermi level can be too high.", "These states are calculated without spin–orbit coupling, which would split Sn 5p."], "values": {"filled_shells": {"Sn 5s": {"electrons_per_atom": 1.7, "centre_eV": -6.97, "lower_mark_eV": -9.4, "upper_mark_eV": -2.5}, "Sn 5p": {"electrons_per_atom": 2.9, "centre_eV": -2.54, "lower_mark_eV": -6.7, "upper_mark_eV": -0.6}}, "states_at_the_fermi_level_per_eV_per_atom": 0.37, "mean_states_per_eV_per_atom_in_ranges_from_the_fermi_level": {"−1.5 to 0 eV": 0.49, "−0.3 to 0 eV": 0.35, "0 to 0.3 eV": 0.44, "0 to 1.5 eV": 0.49}, "shares_at_the_fermi_level_percent": {"Sn 5p": 61, "Ca 3d": 23, "Sn 5s": 12, "the rest": 5}, "states_at_the_fermi_level_per_eV_per_atom_of_its_element": {"Ca 3d": 0.25, "Sn 5s": 0.064, "Sn 5p": 0.34}}, "structure": {"cell": {"a": 4.746, "b": 14.443, "c": 4.737}, "sites": [["Ca", "4i", 0, 0.3471, 0], ["Sn", "2a", 0, 0, 0], ["Sn", "2c", 0.5, 0, 0.5], ["Sn", "4j", 0, 0.1734, 0.5]], "relaxed_in": "r²SCAN", "starting_structure": "a calculated one from the Alexandria database"}, "ground_state": {"method": "r²SCAN", "program": "our DFT code", "energy_above_hull_meV_per_atom": 100, "magnetic_order": "none"}, "notes_on_the_results": {"notes": ["Within 1.5 eV of the Fermi level the density of states, per eV and atom and averaged over about 0.1 eV, is highest (0.63) at −1.05 eV. Within 1.5 eV of the Fermi level it is lowest (0.34) at −0.10 eV.", "The remaining notes are on the crystal's structure and ground state.", "The crystal lies 100 meV per atom above another structure of this formula, one built by analogy with a form of CaGe₂, in space group R-3m."]}, "run_times": {"this_property": ["Our DFT code, r²SCAN single point with density of states, 2 runs (6 atoms, 8×8×8 k-mesh, 3,150-point k-mesh for the density of states): 28 to 30 s each on 16 vCPUs (Intel Xeon).", "Of these, the runs added for the analysis of the shells (methods run: r²SCAN) used 7.5 vCPU-minutes.", "Of these, the runs added for the analysis of the Fermi level (methods run: r²SCAN) used 8.0 vCPU-minutes.", "A calculation may also rest on runs that weren't added for it."]}}